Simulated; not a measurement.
{"series": "Scattering at CoSi2(111), ending in Si that lies 0.77 Å above the next layer, of Co, with roughness on the atoms' scale", "what_changes": "the roughness", "about": "These values are gathered from the members' own records, and the series may have further members that aren't given here. A pair of members is compared in the methods that have both. The methods disagree on it if two put it in opposite orders, each by more than any stated margin, and it's otherwise too close to tell if one is within that margin. Signs are counted likewise. A percentage is null where the mean size is within the margin. Agreement between methods doesn't show that they're right.", "quantities": [{"quantity": "drift_lost", "methods_and_checks": ["Plane-wave PAW DFT in the DFT code gave the probabilities with which the face reflects each Bloch state at the Fermi level of a half-infinite crystal into each other one. Boltzmann's equation then gave what that costs a current along the face, with the crystal's own band velocities and one mean free path for all states. Nothing is fitted. Structures were relaxed in r²SCAN (with rVV10 under a sheet), in cells about 1 nm wide, but for steps and ordered layers. A learned potential first relaxed any defects and roughness, and annealed or melted any cover that was laid at random, which may have ordered. All methods share those structures. Faces and their endings were chosen by their geometry, and not by their energies. drift_lost is 0 for a face that keeps every electron's velocity along it, and 1 for a diffuse one, and it passes 1 where electrons are turned back. One minus it is the specularity that gives a thick film the same resistivity under Fuchs' boundary condition on this crystal's own Fermi surface. That isn't the one that the free-electron formula would fit, nor the share that keeps its wavevector. The added resistivity times the thickness is for one such face on a film that is much thicker than the mean free path, and doesn't depend on that path. Both are means over the current's directions in the face, unless one is named. A point defect's cross-section is the rise in drift_lost over the flat bare face's, times the area for each defect. The atoms are frozen. Left out are roughness on scales beyond the cell, any conduction by surface states or by a covering layer itself, collisions while an electron lingers at the face, and a thin film's own quantised bands. This method missed its lab check. The main method differed from 14 measured rises in resistivity of thin single-crystal films, of 6 elemental metals, by a factor of 1.8 on average (all too low), with a guessed roughness or cover and the other face diffuse. In the one magnet it was over fourfold too low. It differed from 12 measured effects of covering or roughening a face by a factor of 2.0 on average, and on differences between one metal's covers did hardly better than predicting none. Nearly all of those measurements are from one laboratory. No compound has a firm check. Earlier calculations of scattering at faces missed too. For adsorbates in eight small cells, a cutoff of 570 eV, a thicker slab and a denser self-consistent mesh each moved drift_lost by at most 1.5%, four times the summed k-points by at most 3% (but one bare face's by 7%), and a deeper and finer relaxation by at most 6%. Cells 1.5 times as wide moved it by at most 3% for four rough faces and by +13% for an oxidised one, and raised four lone adsorbates' cross-sections by 0 to 23%. A smearing of 0.2 eV can itself change a face's reflections. Quantum wave packets, in tight-binding models fitted to DFT, were run on wide unrelaxed films 4 to 10 nm thick, with a lifetime of 15 fs. Their rise over the bulk's resistivity was the following multiple of this model's for the same finite film: 1.07 to 1.4 for rough Cu(111) and Cu(100), 1.4 to 1.6 for rough Rh(111), 1.6 to 2.4 for rough Mo(100), 0.8 to 0.9 for flat Cu(111), 1.2 to 1.3 for flat Rh(111), and 1.6 to 1.9 for flat Mo(100). On flat Cu(100) they gave a rise of 2 to 4%, where this model gives under 0.5%."], "members": [{"member": "flat and bare", "r²SCAN": 0.314, "PBEsol": 0.334, "LAK": 0.298}, {"member": "a quarter of a further layer, on random sites", "note": "A whole layer of the conductor is 3.07 Å thick.", "r²SCAN": 0.815, "PBEsol": 0.821, "LAK": 0.812}, {"member": "half of a further layer, on random sites", "note": "A whole layer of the conductor is 3.07 Å thick. Its own record has a doubt.", "r²SCAN": 0.79, "PBEsol": 0.798, "LAK": 0.783}, {"member": "three quarters of a further layer, on random sites", "note": "A whole layer of the conductor is 3.07 Å thick.", "r²SCAN": 0.78, "PBEsol": 0.791, "LAK": 0.772}, {"member": "about half of a further layer, on the sites nearest to one point", "note": "It has one in each 147 Å². A whole layer of the conductor is 3.07 Å thick.", "r²SCAN": 0.752, "PBEsol": 0.758, "LAK": 0.753}, {"member": "half of a further layer, as a strip between two straight steps", "note": "A whole layer of the conductor is 3.07 Å thick. Its steps are about 13.0 Å apart.", "r²SCAN": 0.562, "PBEsol": 0.586, "LAK": 0.543}], "agreement": {"margin": 0.02, "all methods": {"on_each_member's_sign": {"agree": 6, "disagree": 0}, "on_each_pair's_order": {"agree": 13, "disagree": 0, "too_close_to_tell": 2}}, "PBEsol against r²SCAN": {"on_each_member's_sign": {"agree": 6, "disagree": 0}, "on_each_pair's_order": {"agree": 14, "disagree": 0, "too_close_to_tell": 1}, "mean_difference": 0.0125, "mean_absolute_difference_as_percent_of_the_mean_size": 1.9, "mean_absolute_difference_in_changes_between_members_as_percent_of_their_mean_size": 4.2}, "LAK against r²SCAN": {"on_each_member's_sign": {"agree": 6, "disagree": 0}, "on_each_pair's_order": {"agree": 13, "disagree": 0, "too_close_to_tell": 2}, "mean_difference": -0.00867, "mean_absolute_difference_as_percent_of_the_mean_size": 1.3, "mean_absolute_difference_in_changes_between_members_as_percent_of_their_mean_size": 4.4}}}]}